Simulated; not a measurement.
{"formula": "Sr3NiNb2O9", "space_group": "P-3m1", "property": "effective masses", "method": {"name": "r²SCAN+U without spin–orbit coupling or phonons, as the bare bands' conductivity masses, averaged over each edge's carriers at 300 K", "program": "The DFT code and BoltzTraP2 26.3.1", "known_error": "We have no test on magnets, whose masses depend strongly on the functional and the U."}, "notes": ["A carrier's mass is the harmonic mean over directions.", "The distance to the next band is the least at one k-point, among the states within 0.1 eV of the edge.", "The masses are averaged over magnetic domains.", "The moments are held in their order, which a real crystal may have lost at 300 K. Another order, even of nearly the same energy, can halve or double a heavy mass.", "These masses can depend strongly on the U, and with the same U two codes differed by a quarter in one of our tests. Real carriers in such a crystal may hop as small polarons, which are left out.", "The remaining notes are on the crystal's structure and ground state.", "In our tests on oxides of divalent Mn or Ni, the gap in r²SCAN with a U was mostly too narrow, by up to 1.8 eV.", "r²SCAN+U can choose the wrong magnetic order, or give one to a crystal that really has none."], "structure": {"cell": {"a": 5.646, "c": 6.94}, "sites": [["Sr", "1a", 0, 0, 0], ["Sr", "2d", "1/3", "2/3", 0.3356], ["Ni", "1b", 0, 0, 0.5], ["Nb", "2d", "1/3", "2/3", 0.8194], ["O", "3e", 0.5, 0, 0], ["O", "6i", 0.1688, 0.8312, 0.6715]], "relaxed_in": "r²SCAN+U (U = 2.4 eV on Ni)", "starting_structure": "a calculated one, made by putting other elements into a structure from the Materials Project or the Crystallography Open Database and relaxing it with the learned potential PET-OMat"}, "values": {"electron_mass_mₑ": 1.2, "electron_masses_by_direction_mₑ": {"in the ab plane": 1.0, "along c": 2.0}, "electron_density_of_states_mass_mₑ": 1.1, "effective_density_of_conduction_states_at_300_K_per_cm3": 3.1e+19, "distance_to_the_next_conduction_band_of_its_spin_eV": 0.12, "hole_mass_mₑ": 1.2, "hole_density_of_states_mass_mₑ": 2.9, "effective_density_of_valence_states_at_300_K_per_cm3": 1.2e+20, "distance_to_the_next_valence_band_of_its_spin_eV": 0.03}, "ground_state": {"method": "r²SCAN+U", "program": "dft", "energy_above_hull_meV_per_atom": 0, "magnetic_order": "antiferromagnetic"}, "notes_on_the_results": {"notes": ["The magnetic cell is twice as large as the crystal's primitive cell. That folds the bands, so the next band can be the same one, brought from another wavevector."]}, "run_times": {"this_property": ["r²SCAN+U single point with band energies, 5 runs (30 atoms, 144 k-points, spin-polarised): from 45 s (bands at 46 k-points) to 2.4 min (bands at 292 k-points) on 16 vCPUs (AMD EPYC), summing to 8.3 min.", "BoltzTraP2, band interpolation and Boltzmann transport (30 atoms, 20 bands, 561 irreducible k-points): 10 s on 4 vCPUs (AMD EPYC).", "Together these used 2.2 vCPU-hours."]}}